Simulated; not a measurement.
{"title": "Dissociative adsorption, on bare GaAs(110): H₂ dissociates at a bond to H", "sort": "dissociative adsorption", "process": "Steps of this sort occur in chemical vapour and atomic layer deposition. These molecules and this surface are one of many combinations that were calculated for comparison, and need not be a working process.", "equation": "H₂ → H* + H*", "notation": "A star marks what is bound to the surface.", "surface": "bare GaAs(110)", "molecules": ["H₂, hydrogen"], "series": [{"series": "on several surfaces: H₂ dissociates at a bond to H", "what_changes": "the surface", "here": "bare GaAs(110)"}, {"series": "on bare GaAs(110): HY dissociates at a bond to H", "what_changes": "the molecule HY", "here": "H₂"}], "method": {"slab": "The slab was cut from the bulk crystal, with 5 atomic layers and a bare, relaxed back. The lowest 2 are held. The cell has r²SCAN+rVV10's own lattice constants. For this record DFT relaxed all but the 24 held atoms of the slab's 60 (Ga₃₀As₃₀), in a periodic cell of 11.98 by 11.30 Å at 90° (1.35 nm²) that is 27.5 Å high.", "dft": "Plane-wave PAW DFT in our DFT code, with a cutoff of 510 eV (around which the plane waves fade out), a 2×2 mesh of k-points shifted from Γ by 0.5 and 0.5 of a step, Gaussian smearing of 0.01 eV and a dipole correction. Each gas is one molecule in a box, at the same cutoff. Structures were converged on r²SCAN+rVV10's own forces, to 0.03 eV/Å unless a doubt says otherwise, by our optimiser, in which a learned potential only chooses the next point. Each energy is then a single point with a search for lower electronic states, magnetic ones included. The values in HSE06-D3(BJ), rev-vdW-DF2, RPBE and ωB97M-V are such single points on r²SCAN+rVV10's structures, and not those methods' own minima or saddles. RPBE has no dispersion term, so can put a state that dispersion binds, as it does a large adsorbed molecule, far too high.", "search": "Paths were searched with the potential PET-MAD (PET-MAD-S 1.6, learned from r²SCAN without spin), with D3(BJ) added. From 2 choices of reacting atoms it relaxed 190 poses with the bonds half made, tried to climb from 2 of them to saddles, and drove the bonds from 20 other starts, and found 22 paths, repeats included. The choices were of these sorts: with the molecule's H brought to an As atom bonded to three Ga, and its H to a Ga atom bonded to three As, across the bond between those; with the molecule's H brought to an As atom bonded to four Ga, and its H to a Ga atom bonded to three As, across the bond between those. A second learned potential made 118 further searches for saddles and relaxed 200 poses of the adsorbed gas. 2 of the lowest paths were then tried in DFT. The record gives one that runs downhill from the gas if there is one, and otherwise the lowest, preferring those without side reactions. Each saddle has a negative curvature in DFT, and was followed down on both sides. A lower path, or another reaction altogether, may exist. Any barrier between the gas and the path's start wasn't searched for in DFT.", "zero_point_terms": "They are harmonic, from the vibrations of 8 atoms at and around the reacting bonds, with all the others held. Each is for r²SCAN+rVV10's own states, and needn't suit a method whose value is between others.", "warnings": "The optimiser's points go through the program's interface for dynamics, which can warn of a trajectory's energy whenever the search jumps to an unrelated structure. A real change of electronic state at a given structure shows against its single point, and is then listed as a doubt."}, "known_errors": ["This sort of step missed our check against measurements. Against 2 measured activation energies of water's and methanol's sticking on Si(001), with zero-point terms added, r²SCAN+rVV10 was off by 0.45 eV on average (123% of their mean size), and too low in each. On the same structures the error was 0.27 eV (74%) in HSE06-D3(BJ), 0.33 eV (92%) in rev-vdW-DF2, 0.15 eV (40%) in RPBE. An apparent activation energy of sticking is only a rough measure of the saddle's energy from the gas. No precursor was checked.", "In 97 random steps of this kind, searched with one potential, a second search with twice the tries found a path more than 0.1 eV lower, or one with no barrier, in 16, where barriers averaged 0.9 eV. Three slower ones hadn't ended, and neither search can find a mechanism that wasn't among its routes.", "On our structures, mostly of non-metals, VASP's single points repeated 133 of r²SCAN+rVV10's barriers to 0.008 eV on average (1% of their mean size), and 159 reaction energies to 0.012 eV (1%). A finer k-mesh moved such values by under 0.01 eV on average (under 1%), and by 0.17 eV at most.", "Energies are electronic ones, extrapolated to no smearing, with no zero-point, thermal or entropy terms and no spin–orbit coupling. They hold for this slab and coverage, and the slab's size wasn't varied for this case."], "reacting_bonds": {"site_and_mechanism": "with the molecule's H brought to an As atom bonded to three Ga, and its H to a Ga atom bonded to three As, across the bond between those", "bonds_to_form": ["H62–As60", "H61–Ga50"], "bonds_to_break": ["H62–H61"], "bonds_free_to_break_or_stay": ["As60–Ga50"]}, "outcome": "One saddle was found on the path.", "values": [{"quantity": "barrier", "definition": "The energy of the saddle less that of the path's start.", "eV": {"r²SCAN+rVV10": 1.28, "HSE06-D3(BJ)": 1.34, "rev-vdW-DF2": 1.33, "RPBE": 1.38, "ωB97M-V": 1.52}, "agreement": "The slab's 4 methods with dispersion span 0.24 eV, or 19% of r²SCAN+rVV10's value.", "zero_point_term_to_add_eV": {"r²SCAN+rVV10": -0.02}}, {"quantity": "saddle's energy from the gas", "definition": "The energy of the saddle less that of the reactants apart. It's negative where the saddle lies below the gas's level.", "eV": {"r²SCAN+rVV10": 1.2, "HSE06-D3(BJ)": 1.23, "rev-vdW-DF2": 1.28, "RPBE": 1.45, "ωB97M-V": 1.41}, "agreement": "The slab's 4 methods with dispersion agree on the sign, and span 0.21 eV, or 17% of r²SCAN+rVV10's value. RPBE, without dispersion, has the same sign as r²SCAN+rVV10.", "zero_point_term_to_add_eV": {"r²SCAN+rVV10": 0.04}}, {"quantity": "reverse barrier", "definition": "The energy of the saddle less that of the path's end.", "eV": {"r²SCAN+rVV10": 0.83, "HSE06-D3(BJ)": 0.88, "rev-vdW-DF2": 0.79, "RPBE": 0.75, "ωB97M-V": 1.1}, "agreement": "The slab's 4 methods with dispersion span 0.31 eV, or 37% of r²SCAN+rVV10's value.", "zero_point_term_to_add_eV": {"r²SCAN+rVV10": -0.06}}, {"quantity": "largest rise", "definition": "Each method's own largest rise from one state to a later one, between the reactants and the products, among the states that it calculated. In r²SCAN+rVV10 it's from the path's start to the saddle.", "eV": {"r²SCAN+rVV10": 1.28, "HSE06-D3(BJ)": 1.34, "rev-vdW-DF2": 1.33, "RPBE": 1.45, "ωB97M-V": 1.52}, "agreement": "The slab's 4 methods with dispersion span 0.24 eV, or 19% of r²SCAN+rVV10's value.", "zero_point_term_to_add_eV": {"r²SCAN+rVV10": -0.02}}, {"quantity": "adsorption energy", "definition": "The energy of the path's start less that of the reactants apart. It's negative where the gas binds, before it reacts. Only places near the reacting sites were searched.", "eV": {"r²SCAN+rVV10": -0.08, "HSE06-D3(BJ)": -0.11, "rev-vdW-DF2": -0.05, "RPBE": 0.07, "ωB97M-V": -0.12}, "agreement": "The slab's 4 methods with dispersion agree on the sign, and span 0.07 eV. RPBE, without dispersion, has the opposite sign to r²SCAN+rVV10.", "zero_point_term_to_add_eV": {"r²SCAN+rVV10": 0.06}}, {"quantity": "reaction energy", "definition": "The energy of the path's end less that of the reactants apart. It's negative where the step releases energy. The product is the minimum in which this path ends, and may not be the lowest.", "eV": {"r²SCAN+rVV10": 0.38, "HSE06-D3(BJ)": 0.35, "rev-vdW-DF2": 0.49, "RPBE": 0.7, "ωB97M-V": 0.31}, "agreement": "The slab's 4 methods with dispersion agree on the sign, and span 0.18 eV, or 47% of r²SCAN+rVV10's value. RPBE, without dispersion, has the same sign as r²SCAN+rVV10.", "zero_point_term_to_add_eV": {"r²SCAN+rVV10": 0.1}}, {"quantity": "reaction energy to the lowest product found", "definition": "The same equation's energy, to the lowest product of a separate search over sites and conformers, which a learned potential proposed and DFT relaxed. No path to that product was calculated. This case's series take this value. Its route or site, before it relaxed: with the molecule's H brought to an As atom bonded to three Ga, and its H to a Ga atom bonded to three As, across the bond between those. In it Ga50 is bonded to H61, As56, As44 and As60; As60 is bonded to H62, Ga54, Ga37 and Ga50; H61 is bonded to Ga50; H62 is bonded to As60.", "eV": {"r²SCAN+rVV10": -0.17, "HSE06-D3(BJ)": -0.22, "rev-vdW-DF2": 0.0, "RPBE": 0.18, "ωB97M-V": -0.23}, "agreement": "The slab's 4 methods with dispersion span 0.23 eV, or 135% of r²SCAN+rVV10's value. RPBE, without dispersion, has the opposite sign to r²SCAN+rVV10."}], "rate_constants": {"about": "log₁₀ of rates in s⁻¹ over one saddle at one site, by harmonic transition-state theory. Each takes its method's energies, and r²SCAN+rVV10's quantum vibrations of the atoms that the zero-point terms cover, with those under 50 cm⁻¹ raised to that. The spread is that of the methods with dispersion. It isn't the whole error, since tunnelling, other paths, anharmonic motion and the other atoms' entropy are left out. None is given where a barrier is too low for the theory, or from a molecule that the method binds by under 3kT. They haven't been checked against measurements, and aren't rates of growth or etching.", "tables": [{"of": "From the gas over the saddle. It's for a free site and an ideal gas at 1 Torr, and holds while adsorbed molecules mostly desorb again. None is given where they would mostly fill the site.", "rates": [{"celsius": 100, "log10_per_second": {"r²SCAN+rVV10": -12.1, "HSE06-D3(BJ)": -12.5, "rev-vdW-DF2": -13.1, "RPBE": -15.5, "ωB97M-V": -14.9}, "spread_in_decades": 2.8}, {"celsius": 200, "log10_per_second": {"r²SCAN+rVV10": -8.8, "HSE06-D3(BJ)": -9.0, "rev-vdW-DF2": -9.6, "RPBE": -11.4, "ωB97M-V": -10.9}, "spread_in_decades": 2.1}, {"celsius": 300, "log10_per_second": {"r²SCAN+rVV10": -6.6, "HSE06-D3(BJ)": -6.8, "rev-vdW-DF2": -7.2, "RPBE": -8.7, "ωB97M-V": -8.4}, "spread_in_decades": 1.8}, {"celsius": 400, "log10_per_second": {"r²SCAN+rVV10": -5.0, "HSE06-D3(BJ)": -5.2, "rev-vdW-DF2": -5.6, "RPBE": -6.9, "ωB97M-V": -6.5}, "spread_in_decades": 1.5}]}, {"of": "Backwards from the path's end over the saddle.", "rates": [{"celsius": 100, "log10_per_second": {"r²SCAN+rVV10": 2.2, "HSE06-D3(BJ)": 1.5, "rev-vdW-DF2": 2.7, "RPBE": 3.2, "ωB97M-V": -1.5}, "spread_in_decades": 4.2}, {"celsius": 200, "log10_per_second": {"r²SCAN+rVV10": 4.4, "HSE06-D3(BJ)": 3.9, "rev-vdW-DF2": 4.8, "RPBE": 5.2, "ωB97M-V": 1.5}, "spread_in_decades": 3.3}, {"celsius": 300, "log10_per_second": {"r²SCAN+rVV10": 5.9, "HSE06-D3(BJ)": 5.4, "rev-vdW-DF2": 6.2, "RPBE": 6.5, "ωB97M-V": 3.5}, "spread_in_decades": 2.7}, {"celsius": 400, "log10_per_second": {"r²SCAN+rVV10": 6.9, "HSE06-D3(BJ)": 6.5, "rev-vdW-DF2": 7.2, "RPBE": 7.5, "ωB97M-V": 4.9}, "spread_in_decades": 2.3}]}]}, "states": {"about": "All of these are r²SCAN+rVV10's, unless a key names another method. An atom's number is its place in the cell, and a bonded neighbour is any atom within about 1.3 times the sum of the covalent radii, which at a saddle can be a mere contact. Energies count from the surface before the step, with any arriving gas far away. An imaginary wavenumber is from DFT's curvature along a direction that the optimiser's model gave, so its size is a lower limit. Stiff vibrations are the harmonic ones above 1300 cm⁻¹, of the atoms around the reacting bonds alone. A slab's gap and edges are those of the whole thin slab at its k-points, surface states and underside included, so they aren't the material's own. Those points omit Γ, so they can overstate even the slab's gap, and serve only to compare states. Where a molecule has no bound empty level, its LUMO is a state of its box. The dipole is the whole cell's, and is positive where its positive end is on top.", "in_order": [{"state": "the surface before the step", "is": "a minimum", "lengths_Å": {"As60–Ga50": 2.42}, "bonded_neighbours_Å": {"Ga50": "As44 2.41, As60 2.42, As56 2.42", "As60": "Ga50 2.42, Ga54 2.42, Ga37 2.47"}, "bader_charges_e": {"Ga50": 0.68, "As60": -0.63}, "gap_eV": {"r²SCAN+rVV10": 1.69, "HSE06-D3(BJ)": 2.03}, "band_edges_from_the_vacuum_eV": {"r²SCAN+rVV10": {"highest_filled": -5.54, "lowest_empty": -3.85}, "HSE06-D3(BJ)": {"highest_filled": -5.7, "lowest_empty": -3.67}}, "dipole_e_Å": 0.0}, {"state": "the arriving gas", "is": "a molecule of H₂", "lengths_Å": {"H62–H61": 0.74}, "stiff_vibrations_per_cm": [4432], "bonded_neighbours_Å": {"H61": "H62 0.74", "H62": "H61 0.74"}, "bader_charges_e": {"H61": 0.0, "H62": 0.0}, "homo_lumo_gap_eV": {"r²SCAN+rVV10": 10.91, "HSE06-D3(BJ)": 11.49}}, {"state": "the path's start", "is": "a minimum", "energy_eV": -0.08, "lengths_Å": {"H62–As60": 3.54, "H61–Ga50": 2.78, "H62–H61": 0.75, "As60–Ga50": 2.42}, "stiff_vibrations_per_cm": [4319], "bonded_neighbours_Å": {"Ga50": "As44 2.41, As56 2.42, As60 2.42", "As60": "Ga54 2.42, Ga50 2.42, Ga37 2.47", "H61": "H62 0.75", "H62": "H61 0.75"}, "bader_charges_e": {"Ga50": 0.7, "As60": -0.63, "H61": 0.0, "H62": -0.01, "sum over the atoms from the gas": -0.01}, "gap_eV": {"r²SCAN+rVV10": 1.7, "HSE06-D3(BJ)": 2.04}, "dipole_e_Å": 0.04}, {"state": "the saddle", "is": "a saddle", "energy_eV": 1.2, "lengths_Å": {"H62–As60": 1.82, "H61–Ga50": 1.67, "H62–H61": 1.17, "As60–Ga50": 2.81}, "angles_deg": {"H61–H62–As60": 166, "Ga50–As60–H62": 38, "H62–H61–Ga50": 74, "As60–Ga50–H61": 78}, "imaginary_wavenumber_per_cm": 1095, "stiff_vibrations_per_cm": [1348, 1620], "bonded_neighbours_Å": {"Ga50": "H61 1.67, H62 1.76, As44 2.39, As56 2.39, As60 2.81", "As60": "H62 1.82, Ga54 2.41, Ga37 2.47, Ga50 2.81", "H61": "Ga50 1.67", "H62": "Ga50 1.76, As60 1.82"}, "bader_charges_e": {"Ga50": 0.8, "As60": -0.55, "H61": -0.29, "H62": -0.01, "sum over the atoms from the gas": -0.3}, "gap_eV": {"r²SCAN+rVV10": 1.7, "HSE06-D3(BJ)": 2.05}, "dipole_e_Å": 0.0}, {"state": "the path's end", "is": "a minimum", "energy_eV": 0.38, "lengths_Å": {"H62–As60": 1.56, "H61–Ga50": 1.55, "H62–H61": 2.75, "As60–Ga50": 3.04}, "stiff_vibrations_per_cm": [1925, 1970], "bonded_neighbours_Å": {"Ga50": "H61 1.55, H62 1.99, As56 2.40, As44 2.44, As60 3.04", "As60": "H62 1.56, Ga54 2.42, Ga37 2.48, Ga50 3.04", "H61": "Ga50 1.55", "H62": "As60 1.56, Ga50 1.99"}, "bader_charges_e": {"Ga50": 0.88, "As60": -0.21, "H61": -0.34, "H62": -0.3, "sum over the atoms from the gas": -0.64}, "gap_eV": {"r²SCAN+rVV10": 1.72, "HSE06-D3(BJ)": 2.07}, "dipole_e_Å": -0.01, "other_bonds_since_the_reactants": "Ga50–H62 formed"}]}, "structures": {"about": "Positions in Å of the reacting groups and the atoms that hold them, with the vacuum along +z. The slab is periodic in its plane, so two bonded atoms may be printed a cell apart. The minima and saddles are r²SCAN+rVV10's.", "the path's start": "Ga37 2.00 8.43 12.31; As44 3.99 4.21 12.22; Ga50 4.00 6.04 13.81; Ga54 0.00 6.05 13.79; As56 5.99 7.24 14.46; As60 2.00 7.23 14.46; H61 4.31 4.20 15.87; H62 3.71 4.60 16.09", "the saddle": "Ga37 2.03 8.39 12.29; As44 3.98 4.21 12.17; Ga50 4.24 5.76 13.97; Ga54 -0.05 6.08 13.81; As56 6.01 7.29 14.49; As60 1.93 7.28 14.50; H61 3.63 4.99 15.33; H62 2.83 5.79 15.03", "the path's end": "Ga37 1.96 8.47 12.26; As44 4.04 4.21 12.20; Ga50 4.41 5.43 14.28; Ga54 -0.13 6.06 13.78; As56 5.99 7.23 14.48; As60 1.93 7.18 14.38; H61 3.95 4.65 15.53; H62 2.66 6.07 13.57"}, "run_times": ["search for the step's paths with the learned potential PET-MAD and D3(BJ) (62 atoms): 617 s on 16 vCPUs (AMD EPYC).", "first guesses at the step's saddles with the learned potential PET-MAD and D3(BJ) (62 atoms): 114 s on 16 vCPUs (Intel Xeon).", "searches for saddles and their ends with a learned potential, and not DFT, 3 runs (62 atoms): 3 to 37 s each on one shared H100.", "turning groups about their bonds, with no energies: 2 s on 4 vCPUs (AMD EPYC).", "relaxations with a learned potential, and not DFT, 2 runs (62 atoms): 13 to 15 s each on one shared H100.", "checks of the proposed structures with the learned potential PET-MAD and D3(BJ), 2 runs (62 atoms): 12 to 28 s each on 8 vCPUs (AMD EPYC, Intel Xeon).", "r²SCAN+rVV10 relaxation in our DFT code, with the learned potential PET-MAD choosing the steps, 6 runs (60 to 62 atoms): 65 to 181 s each on 16 vCPUs (AMD EPYC, Intel Xeon).", "r²SCAN+rVV10 single point in our DFT code, with a search for lower electronic states, 9 runs (60 to 62 atoms): 112 to 465 s each on 16 vCPUs (AMD EPYC, Intel Xeon).", "r²SCAN+rVV10 relaxation of a molecule in our DFT code, with the learned potential PET-MAD choosing the steps (2 atoms): 11 s on 8 vCPUs (AMD EPYC).", "r²SCAN+rVV10 single point of a molecule in our DFT code, with a search for lower electronic states (2 atoms): 13 s on 8 vCPUs (AMD EPYC).", "r²SCAN+rVV10 search for saddles and their ends in our DFT code, with the learned potential PET-MAD choosing the steps (62 atoms): 1,763 s on 16 vCPUs (Intel Xeon).", "search for the lowest product with the learned potential PET-MAD and D3(BJ) (62 atoms): 134 s on 16 vCPUs (AMD EPYC).", "rev-vdW-DF2 single point in our DFT code, with a search for lower electronic states, 2 runs (60 to 62 atoms): 87 to 134 s each on 16 vCPUs (AMD EPYC, Intel Xeon).", "RPBE single point in our DFT code, with a search for lower electronic states, 2 runs (60 to 62 atoms): 103 to 216 s each on 16 vCPUs (AMD EPYC, Intel Xeon).", "HSE06-D3(BJ) single point in our DFT code, with a search for lower electronic states (62 atoms): 21 s on one H100.", "ωB97M-V single point in our DFT code, with a search for lower electronic states (62 atoms): 60 s on one H100.", "rev-vdW-DF2 single point of a molecule in our DFT code, with a search for lower electronic states (2 atoms): 9 s on 8 vCPUs (AMD EPYC).", "RPBE single point of a molecule in our DFT code, with a search for lower electronic states (2 atoms): 5 s on 8 vCPUs (AMD EPYC).", "HSE06-D3(BJ) single point of a molecule in our DFT code, with a search for lower electronic states (2 atoms): 15 s on 8 vCPUs (AMD EPYC).", "ωB97M-V single point of a molecule in our DFT code, with a search for lower electronic states (2 atoms): 31 s on 8 vCPUs (AMD EPYC).", "HSE06-D3(BJ) single point in our DFT code, with a search for lower electronic states (60 atoms): 18 s on one H200.", "ωB97M-V single point in our DFT code, with a search for lower electronic states (60 atoms): 56 s on one H200.", "rev-vdW-DF2 single points on 3 structures in our DFT code, with a search for lower electronic states (62 atoms): 440 s on 16 vCPUs (Intel Xeon).", "RPBE single points on 3 structures in our DFT code, with a search for lower electronic states (62 atoms): 307 s on 16 vCPUs (Intel Xeon).", "HSE06-D3(BJ) single points on 3 structures in our DFT code, with a search for lower electronic states (62 atoms): 64 s on one H100.", "ωB97M-V single points on 3 structures in our DFT code, with a search for lower electronic states (62 atoms): 189 s on one H100.", "r²SCAN+rVV10 force constants by finite differences in our DFT code, 4 runs (60 to 62 atoms): 721 to 2,533 s each on 16 vCPUs (AMD EPYC, Intel Xeon).", "r²SCAN+rVV10 force constants by finite differences in our DFT code (2 atoms): 19 s on 8 vCPUs (AMD EPYC)."]}